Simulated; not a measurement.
{"formula": "Sc6Rh5", "space_group": "Immm", "property": "electric field gradients and quadrupole couplings", "method": {"name": "r²SCAN", "program": "dft", "known_error": "In our tests on 74 crystals, 83 quadrupole couplings of various elements lay typically 10% from the measured ones, and within 25% four times in five, though small ones can be far off."}, "notes": ["The gradients are for atoms at rest. Vzz is the tensor's principal value of largest size. A coupling is the size of eQVzz/h, for the isotope's tabulated quadrupole moment Q (Stone, IAEA, INDC(NDS)-0833, 2021). A site's number counts its element's sites in the structure's order."], "caution": "Some of these results are doubtful; see the notes after them.", "values": {"sites": {"Sc1": {"Vzz_1e21_V_per_m2": -3.6, "asymmetry": 0.89, "Vzz_axis": "along c", "isotope": "45Sc", "quadrupole_coupling_size_MHz": 19.2, "highest_NQR_line_MHz": 3.76}, "Sc2": {"Vzz_1e21_V_per_m2": 2.68, "asymmetry": 0.38, "Vzz_axis": "towards a neighbouring Rh", "isotope": "45Sc", "quadrupole_coupling_size_MHz": 14.2, "highest_NQR_line_MHz": 3.0}, "Rh1": {"Vzz_1e21_V_per_m2": 5.01, "asymmetry": 0.22}, "Rh2": {"Vzz_1e21_V_per_m2": -1.08, "asymmetry": 0.43}, "Rh3": {"Vzz_1e21_V_per_m2": 2.38, "asymmetry": 0.33}}}, "structure": {"cell": {"a": 4.543, "b": 6.318, "c": 13.675}, "sites": [["Sc", "4g", 0, 0.2549, 0], ["Sc", "8l", 0, 0.2464, 0.3348], ["Rh", "2b", 0, 0.5, 0.5], ["Rh", "4i", 0, 0, 0.1642], ["Rh", "4j", 0.5, 0, 0.329]], "relaxed_in": "r²SCAN", "starting_structure": "a calculated one from the Alexandria database"}, "ground_state": {"method": "r²SCAN", "program": "dft", "energy_above_hull_meV_per_atom": 30, "magnetic_order": "none"}, "notes_on_the_results": {"notes": ["At Rh1, Rh2 and Rh3, a coarser mesh of k-points may change the gradient by up to a quarter, or by 0.04 × 10²¹ V/m² where it is small.", "Where the asymmetry is near 1, Vzz's sign and axis say little."]}, "run_times": {"this_property": ["r²SCAN single point with electric field gradients (11 atoms, 960 k-points): 15 s on 16 vCPUs (AMD EPYC).", "r²SCAN single point with electric field gradients (11 atoms, 480 k-points): 29 s on 4 vCPUs (AMD EPYC).", "Together these used 5.9 vCPU-minutes."]}}